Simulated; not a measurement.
{"material": "amorphous Hf₅₁Al₃₀La₁₉ oxide", "family": "amorphous high-κ oxides", "design": {"base": "Hf", "second": "La", "second_percent": 19, "third": "Al", "third_percent": 30, "fourth": null, "fourth_percent": 0, "nitrogen": 0}, "nominal_atomic_percent": {"Al": 10.89, "Hf": 18.51, "La": 6.9, "O": 63.7}, "method": "One cell of this glass, which learned potentials quenched from the melt and DFT then relaxed. One cell's values scatter about the glass's. Springs kept the hot anions from pairing. So fast a quench leaves more disorder than a real glass has, and the composition may really crystallise or unmix. VASP then calculated the cells in r²SCAN+rVV10 at one k-point, without spin. A cell counts as relaxed if no force is over 0.15 eV/Å. A learned potential proposes how the ions follow a strain or a field, and directions in which it slides are pinned. That can leave one cell's modulus a fifth too high. The moduli are Voigt's averages, an upper bound. Neighbours are counted within 1.32 times the cation's usual distance to its three nearest anions, and their means are over the cations. The mean bond length averages each kind of bond's median. The formation energy is from the elements' crystals and molecules, whose runs had their own cutoff and k-meshes, with no correction. The electrons' responses are plain r²SCAN's. The spectrum is of independent electrons on a finer mesh, with the empty bands raised by HSE06's shift. Tauc's line is fitted where α is 30,000 to 200,000 per cm, and no gap is given where it ends well below the cells' lowest transitions. The index is at 633 nm, from ε∞ in a finite field, with that spectrum's dispersion.", "check_against_measurements": {"summary": "Against measurements on dense films and bulk glasses of oxides and oxynitrides, this method's mean error, and its root-mean-square error in a change, were: density 1% low and 5% (45 cases); Young's modulus 18% low and 21% (29 cases); index 1% high and 3% (34 cases); dielectric constant κ 3% low and 37% (76 cases); Tauc gap 13% low and 23% (31 cases, and 1 with no value). Over amorphous materials of all sorts, they were 1% high and 2% for 50 bond lengths, and 1% high and 13% for 53 coordination numbers. No formation energy or thermal conductivity was compared.", "properties": {"density": {"bar": "met", "least_change_taken_as_resolved": "12%"}, "Young's modulus": {"bar": "missed, with an error in a change of 21% (23% among films), against a bar of 11% and 64% for predicting no change", "least_change_taken_as_resolved": "26%"}, "refractive index": {"bar": "missed, with an error in a change of 4.1% among films, against a bar of 3.5% and 19% for predicting no change", "least_change_taken_as_resolved": "7%"}, "dielectric constant κ": {"bar": "missed, with an error in a change of 37% (45% among films), against a bar of 15% and 90% for predicting no change", "least_change_taken_as_resolved": "57%"}, "Tauc gap": {"bar": "missed, with an error in a change of 23%, against a bar of 9% and 39% for predicting no change", "least_change_taken_as_resolved": "26%"}, "mean bond length": {"bar": "missed, with an error in a change of 2.7% among films, against a bar of 2% and 22% for predicting no change", "least_change_taken_as_resolved": "4%"}, "mean coordination number": {"bar": "missed, with an error in a change of 13% (15% among films), against a bar of 10% and 69% for predicting no change", "least_change_taken_as_resolved": "17%"}}}, "atoms_in_the_cell": {"Al": 11, "Hf": 19, "La": 7, "O": 65}, "density_g_per_cm3": 7.371, "youngs_modulus_gpa": 138.631, "mean_coordination": 5.919, "mean_bond_length_angstrom": 2.127, "formation_energy_ev_per_atom": -3.609, "static_dielectric_constant": 18.294, "refractive_index": 1.99, "tauc_gap_ev": 5.605, "bulk_modulus_gpa": 108.321, "shear_modulus_gpa": 53.871, "electronic_dielectric_constant": 3.861, "hse06_gap_between_levels_at_gamma_ev": 5.252, "failures": [], "structure_from_the_learned_potential": {"cubic_cell_side_angstrom": 10.89, "positions_angstrom": {"Al": [[9.839, 8.778, 3.704], [7.688, 0.674, 7.776], [0.295, 0.183, 1.547], [5.751, 2.695, 2.418], [6.513, 9.432, 8.952], [6.697, 6.662, 8.968], [2.589, 7.883, 1.877], [6.939, 6.506, 6.145], [2.771, 1.655, 9.807], [10.572, 2.878, 0.161], [0.181, 3.575, 4.068]], "Hf": [[6.327, 8.667, 1.456], [5.767, 0.988, 10.546], [10.513, 5.906, 1.622], [2.432, 2.94, 1.529], [6.4, 9.75, 5.184], [10.351, 6.019, 5.404], [9.932, 3.456, 7.905], [0.575, 0.886, 5.651], [3.535, 9.28, 10.264], [4.557, 7.083, 4.29], [4.927, 3.997, 8.359], [9.139, 9.054, 6.755], [6.722, 2.36, 5.808], [1.544, 8.85, 5.368], [7.533, 4.162, 10.604], [4.026, 7.202, 7.468], [9.728, 6.587, 8.545], [4.827, 5.625, 1.066], [9.27, 8.646, 0.208]], "La": [[1.902, 5.776, 10.018], [3.675, 0.397, 6.984], [7.632, 5.254, 3.199], [0.148, 0.021, 8.945], [3.176, 3.965, 5.013], [8.51, 0.897, 2.898], [3.58, 10.806, 2.911]], "O": [[1.85, 10.53, 4.435], [8.42, 6.423, 5.055], [1.45, 6.67, 1.468], [10.086, 1.617, 1.27], [6.186, 4.066, 1.401], [3.239, 8.782, 6.495], [9.335, 5.101, 6.973], [3.365, 6.301, 5.68], [5.072, 10.041, 0.734], [10.314, 10.238, 2.813], [8.854, 4.671, 1.121], [7.305, 8.291, 10.262], [6.012, 5.712, 4.765], [7.404, 0.15, 9.483], [1.751, 1.079, 1.929], [3.604, 2.445, 8.512], [2.483, 10.842, 9.437], [5.678, 8.828, 3.385], [8.138, 5.615, 9.401], [7.961, 9.718, 1.487], [3.363, 4.401, 0.381], [0.697, 4.422, 5.545], [6.035, 1.107, 7.181], [7.149, 9.751, 7.24], [0.611, 4.199, 0.864], [3.9, 1.678, 0.261], [2.384, 9.437, 1.069], [6.238, 2.807, 9.673], [7.434, 0.64, 4.965], [2.928, 8.258, 3.571], [4.792, 0.017, 4.929], [0.238, 7.556, 4.238], [2.769, 7.845, 9.073], [9.27, 3.033, 9.823], [6.503, 1.393, 1.501], [9.681, 8.728, 8.903], [10.102, 4.96, 3.479], [9.323, 0.073, 7.333], [3.453, 5.336, 8.279], [4.035, 7.51, 0.753], [10.246, 6.854, 10.62], [1.681, 3.627, 3.21], [0.144, 4.991, 8.793], [8.178, 2.488, 7.193], [1.201, 2.21, 10.32], [10.496, 9.724, 5.319], [7.95, 7.323, 7.533], [10.287, 2.053, 4.376], [10.667, 10.041, 0.195], [8.269, 8.988, 4.701], [10.691, 7.471, 6.849], [5.106, 3.437, 6.409], [5.789, 5.407, 10.05], [5.973, 5.735, 7.515], [0.23, 2.007, 7.399], [9.477, 7.643, 2.14], [5.693, 7.9, 5.943], [2.311, 1.881, 5.646], [6.505, 6.699, 1.693], [5.432, 7.971, 8.762], [6.825, 2.961, 3.802], [4.081, 5.667, 2.931], [4.067, 2.553, 2.836], [4.972, 10.425, 9.183], [1.293, 10.368, 6.997]]}}, "structure_relaxed_by_dft": {"cubic_cell_side_angstrom": 10.87, "positions_angstrom": {"Al": [[9.832, 8.751, 3.684], [7.683, 0.681, 7.754], [0.297, 0.195, 1.546], [5.755, 2.695, 2.423], [6.501, 9.427, 8.926], [6.677, 6.672, 8.974], [2.592, 7.874, 1.857], [6.925, 6.488, 6.144], [2.758, 1.648, 9.802], [10.538, 2.884, 0.159], [0.161, 3.553, 4.076]], "Hf": [[6.31, 8.641, 1.442], [5.755, 0.991, 10.529], [10.509, 5.895, 1.625], [2.432, 2.954, 1.548], [6.394, 9.719, 5.172], [10.311, 6.004, 5.401], [9.943, 3.459, 7.847], [0.565, 0.857, 5.631], [3.544, 9.259, 10.226], [4.544, 7.085, 4.282], [4.925, 3.983, 8.361], [9.125, 9.03, 6.737], [6.708, 2.364, 5.798], [1.557, 8.813, 5.367], [7.533, 4.157, 10.579], [4.009, 7.177, 7.46], [9.698, 6.581, 8.537], [4.82, 5.608, 1.065], [9.257, 8.633, 0.201]], "La": [[1.892, 5.749, 9.991], [3.666, 0.408, 6.967], [7.609, 5.257, 3.187], [0.152, 0.02, 8.928], [3.157, 3.973, 5.037], [8.491, 0.862, 2.906], [3.582, 10.796, 2.902]], "O": [[1.857, 10.495, 4.43], [8.397, 6.455, 5.045], [1.474, 6.644, 1.449], [10.05, 1.618, 1.264], [6.188, 4.057, 1.397], [3.262, 8.783, 6.491], [9.259, 5.11, 6.965], [3.305, 6.325, 5.658], [5.068, 10.022, 0.721], [10.314, 10.216, 2.81], [8.868, 4.636, 1.117], [7.28, 8.263, 10.235], [5.992, 5.691, 4.773], [7.402, 0.144, 9.465], [1.745, 1.098, 1.933], [3.602, 2.441, 8.516], [2.479, 10.818, 9.412], [5.654, 8.809, 3.373], [8.115, 5.632, 9.406], [7.949, 9.688, 1.481], [3.369, 4.379, 0.365], [0.623, 4.36, 5.598], [6.028, 1.119, 7.186], [7.13, 9.735, 7.217], [0.626, 4.19, 0.862], [3.895, 1.666, 0.269], [2.389, 9.427, 1.054], [6.241, 2.808, 9.656], [7.415, 0.64, 4.975], [2.929, 8.241, 3.551], [4.802, 0.036, 4.915], [0.245, 7.521, 4.224], [2.752, 7.815, 9.055], [9.264, 3.046, 9.774], [6.475, 1.371, 1.518], [9.654, 8.721, 8.886], [10.076, 4.951, 3.488], [9.307, 0.07, 7.294], [3.436, 5.305, 8.239], [4.054, 7.505, 0.759], [10.235, 6.835, 10.603], [1.665, 3.645, 3.231], [0.146, 4.993, 8.746], [8.181, 2.491, 7.164], [1.181, 2.197, 10.299], [10.48, 9.676, 5.3], [7.921, 7.323, 7.521], [10.256, 2.022, 4.361], [10.652, 10.022, 0.199], [8.248, 9.002, 4.645], [10.667, 7.452, 6.841], [5.086, 3.431, 6.403], [5.768, 5.402, 10.031], [5.955, 5.735, 7.516], [0.237, 1.971, 7.383], [9.468, 7.626, 2.14], [5.679, 7.876, 5.934], [2.297, 1.874, 5.626], [6.514, 6.673, 1.668], [5.399, 7.975, 8.76], [6.846, 2.964, 3.793], [4.091, 5.65, 2.935], [4.068, 2.564, 2.84], [4.964, 10.421, 9.161], [1.282, 10.32, 6.974]]}}, "run_times": ["melt and quench on the learned potential PET-MAD-S 1.6 (with VASP's single points, to correct its pressure), 6 runs (99 to 102 atoms): 6,012 to 7,944 s each on 4 vCPUs (AMD EPYC).", "r²SCAN+rVV10 relaxation in VASP, 6 runs (99 to 102 atoms): 480 to 1,044 s each on 16 vCPUs (AMD EPYC).", "r²SCAN response to a field in VASP, 4 runs (99 to 102 atoms): 1,611 to 2,653 s each on 16 vCPUs (AMD EPYC, Intel Xeon).", "r²SCAN+rVV10 force constants in VASP, 4 runs (99 to 102 atoms): 883 to 1,594 s each on 16 vCPUs (AMD EPYC, Intel Xeon).", "r²SCAN+rVV10 elastic constants in VASP, 6 runs (99 to 102 atoms): 1,042 to 3,255 s each on 16 vCPUs (AMD EPYC, Intel Xeon).", "HSE06 levels in VASP, 4 runs (99 to 102 atoms): 264 to 452 s each on 16 vCPUs (AMD EPYC, Intel Xeon).", "r²SCAN optical spectrum in VASP, 4 runs (99 to 102 atoms): 811 to 1,057 s each on 16 vCPUs (AMD EPYC, Intel Xeon)."]}